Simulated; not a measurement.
{"formula": "Ba3YAs3", "space_group": "P2_1/c", "property": "refractive index and optical absorption", "method": {"name": "r²SCAN+rVV10 by independent particles, moved to HSE06's gap, without excitons, local fields, phonons or spin–orbit coupling", "program": "dft", "known_error": "In our tests on 54 crystals with direct gaps over 1.2 eV, it missed the refractive index measured below the gap by 3% on average, while Abbe numbers were about a quarter too high, and absorption near the edge was often only half the measured."}, "notes": ["The onsets share the error of HSE06's gap. In our tests on 150 semiconductors to which it gave 1 to 4 eV, HSE06 missed the measured gap by 0.3 eV on average, and was up to about 1 eV too narrow in ionic ones.", "Coordinates of k are in the reciprocal axes of the conventional cell.", "The remaining notes are on the crystal's structure and ground state.", "The gap in r²SCAN+rVV10 is typically 20 to 30% too narrow, by our tests."], "caution": "Some of these results are doubtful; see the notes after them.", "structure": {"cell": {"a": 9.507, "b": 8.279, "c": 13.18, "beta": 94.72}, "sites": [["Ba", "4e", 0.0818, 0.1585, 0.1338], ["Ba", "4e", 0.3313, 0.7345, 0.796], ["Ba", "4e", 0.3969, 0.2318, 0.9221], ["Y", "4e", 0.1648, 0.594, 0.0569], ["As", "4e", 0.0999, 0.0469, 0.3674], ["As", "4e", 0.2638, 0.6026, 0.5175], ["As", "4e", 0.368, 0.0822, 0.6673]], "relaxed_in": "r²SCAN+rVV10", "starting_structure": "a calculated one from the Alexandria database"}, "values": {"refractive_index_at_long_wavelengths": 2.69, "electronic_permittivity": 7.24, "refractive_index_at_589_nm": 3.52, "refractive_index_at_589_nm_by_polarisation": {"at 39° from a": 3.3, "at 44° from c": 3.55, "along b": 3.7}, "birefringence_at_long_wavelengths": 0.07, "birefringence_at_589_nm": 0.4, "abbe_number": null, "onset_of_direct_absorption_at_1_per_μm_eV": 2.05, "onset_above_band_gap_eV": 0.08, "onset_of_direct_absorption_at_10_per_μm_eV": 2.29, "direct_absorption_at_589_nm_per_μm": 5.2, "efficiency_of_an_ideal_solar_cell_0.5_μm_thick_by_direct_absorption_percent": 20.5}, "ground_state": {"method": "r²SCAN+rVV10", "program": "dft", "energy_above_hull_meV_per_atom": 74, "magnetic_order": "none"}, "notes_on_the_results": {"notes": ["Every transition is moved up by 0.36 eV, which makes the least direct gap 2.05 eV, as in HSE06. The band gap in HSE06 is 1.97 eV, and without phonons nothing is absorbed between the two.", "The transition across r²SCAN+rVV10's least direct gap, at the zone-boundary point k = (0, 0.5, 0), is weak: its Kane energy 2|p|²/m is 0.34 eV, as a mean over polarisations. Several states lie at each end, and the Kane energy is summed over those at one end. The first transition at that point whose mean Kane energy is 1 eV or more lies 0.58 eV higher.", "The polarisations' onsets lie close together: their spread, from where one reaches 1 per μm to where all do, is 0.04 eV.", "Up to 9 eV, the mean ε₂, smoothed by 0.1 eV, has a peak of 9.6 at 4.2 eV.", "Light of 589 nm lies above the direct gap, so the index there is the real part of a complex one, which we haven't tested and which can change fast with the wavelength. The mean index rises by 0.2715 from 656 to 486 nm, for an Abbe number of 9.3, which doesn't count, since the crystal absorbs at or near those wavelengths.", "Sunlight (AM1.5G) offers 15.2 mA/cm² above the band gap of 1.97 eV, of which a film 500 nm thick on a mirror, with no reflection at its front, absorbs 13.3 by direct transitions. With only the radiative loss of a perfect absorber with that gap, a film's efficiency would be 20.5%."]}, "run_times": {"this_property": ["HSE06 single point with band energies (28 atoms, 6 k-points, bands at 7 k-points): 74 s on 32 vCPUs (Intel Xeon).", "r²SCAN+rVV10 single point with independent-particle optics (28 atoms, 18 k-points, 426 bands, k·p interpolation between the k-points): 2.2 min on 16 vCPUs (Intel Xeon).", "r²SCAN+rVV10 single point with independent-particle optics (28 atoms, 18 k-points, 1 k-point for the optics, 138 empty bands): 40 s on 16 vCPUs (AMD EPYC).", "Together these used 85 vCPU-minutes."]}}